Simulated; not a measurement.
{"material": "amorphous SiO₂/largely crystalline HfO₂ with an oxide layer of Ge, at 3.6×10¹⁴ cations/cm²", "family": "thinner and thicker dipole layers between amorphous silica and largely crystalline hafnia", "design": {"dopant": "Ge", "codopant": null, "share": 50, "cations": 4}, "added_cations_1e14_per_cm2": {"Ge": 3.63}, "method": "Learned potentials made this structure. NEP89 quenched the two films, and PET-MAD relaxed them, and then, with every mass set to 25 u, melted the middle of the stack at 5000 K, held it at 3200 K for 4.5 ps, cooled it to 1400 K in 9 ps and then to 100 K, and relaxed it. r²SCAN at 500 eV (PAW, Γ point, dipole correction) then relaxed it for up to 12 steps, towards 0.12 eV/Å. Atoms tagged 0 stayed where the potentials put them, and those tagged 2 moved as one body. The undoped stacks' and crystalline oxides' values were calculated beforehand in the DFT code, with the same PAW files. A threshold shift is the vacuum step of a blank, which is the same stack with a layer of HfO₂, less this stack's. The blank's layer has as many cations as this one. What HSE06 adds to the blank is taken from a blank with eight. No cell was tested for whether bonds still join the silica to the hafnia.", "check_against_measurements": "At this dose the method failed its check. With La, Al and Y, mean shifts from the blank were 0.165 V off, where predicting no shift gives 0.166, though the three came out in the measured order. From the stack with no layer, which wasn't the check's zero, they were 0.05 V off. The measured values were interpolated or scaled from other doses, and the other elements and quantities are unchecked at this one. No measured shift was compared for Ge.", "limits": "There is no silicon channel, gate metal or fixed charge, and the layer was put at the interface by hand. The potentials have no explicit long-range electrostatics. PET-MAD's energies favour large dipoles more than r²SCAN's do, so it probably exaggerates differences between layers. The slab's free faces can set its gap. The melt's height is fixed by an assumed volume for each oxide, which the added thickness mostly repeats.", "note": "This is one small glass. Its step scatters from glass to glass by 0.6 to 1.2 V, depending on the layer, so only the mean of many is a prediction. A state's shares are as the DFT code divides it among the atoms, and another division would give other shares.", "zero_of_the_shifts": "The blank only adds HfO₂ to HfO₂, which should shift nothing, yet its vacuum step lies 0.21 ± 0.05 V from that of the stack with no layer, for an unknown cause. So the zero of these shifts is unsure by about that much, and those from the blank were mostly more negative than the measured ones.", "threshold_shift_of_all_cells_V": {"mean": 0.013, "standard_error": 0.075, "cells": 125, "mean_from_the_stack_with_no_layer": 0.232}, "r2SCAN": {"vacuum_step_hafnia_less_silica_eV": -1.471, "slab_gap_eV": 4.083, "highest_filled_state_shares": {"O": 0.95, "Si": 0.0, "Hf": 0.05, "Ge": 0.0}, "lowest_empty_state_shares": {"O": 0.44, "Si": 0.0, "Hf": 0.49, "Ge": 0.07}, "threshold_shift_V": 0.812, "largest_force_left_eV_per_angstrom": 0.064, "dopants": {"Ge": {"effective_coordination_number": 4.27, "oxygen_bond_angstrom": 1.787, "share_of_its_oxygens_on_Si": 0.33, "share_of_its_oxygens_on_Hf": 0.72}}, "Si_O_Si_bridges": 40, "oxygens_on_one_Si": 16, "O_O_bonds": 0}, "structure_from_the_learned_potentials": {"cell_angstrom": [10.5, 10.5, 28.0], "elements": "O O Si O O Si O O O O Si Si O Si O O Si Si Si O Si O O O Si Si O O O O Si Si O O O O Si O O O O O Si O Si Si O Si O O O O Si O O O O O O O O Si O Si Si Si O O Si O O O O O Hf O O O O O O Hf Hf Hf Hf O Hf Hf O O O O O O O Hf O Hf O O O O O O Hf O Hf Hf O O Hf O Hf O O O O O Hf Hf Hf O O Hf O O O Hf O O O Hf Hf O O Hf O O O O Hf Hf O O Ge Ge O O Ge O O O O O Ge O", "tags": "100111001101111001110010100101000110100000010100001100010110011111110101211221212111122111112222212112211222112221221111111122221112212212112222111111111111", "positions_angstrom": [[10.214, 5.653, 10.531], [4.109, 6.675, 7.497], [1.584, 4.051, 8.02], [9.096, 7.724, 11.686], [7.562, 5.824, 10.901], [0.97, 4.696, 10.917], [2.352, 7.379, 5.743], [8.678, 5.124, 7.637], [4.128, 1.971, 10.264], [8.22, 3.69, 9.58], [1.629, 8.667, 6.464], [9.018, 6.119, 11.543], [2.111, 7.252, 16.792], [1.384, 9.245, 9.506], [4.321, 8.054, 12.191], [1.655, 8.47, 8.09], [7.398, 9.168, 8.553], [1.859, 7.997, 15.406], [9.106, 9.179, 10.972], [0.424, 3.43, 11.787], [3.836, 0.393, 6.322], [2.869, 3.189, 7.552], [3.792, 3.372, 12.432], [0.127, 3.354, 7.856], [4.414, 7.437, 13.688], [7.943, 5.652, 6.273], [7.91, 9.407, 5.453], [10.342, 9.337, 9.941], [6.96, 10.434, 7.633], [2.157, 8.43, 10.679], [5.672, 6.67, 7.916], [6.789, 10.482, 6.012], [5.194, 10.15, 5.772], [1.987, 0.28, 9.473], [2.579, 10.092, 12.678], [5.534, 3.272, 6.678], [9.635, 7.678, 15.456], [0.074, 8.82, 5.976], [6.182, 8.06, 8.612], [6.534, 6.389, 6.585], [7.602, 4.289, 5.4], [2.514, 9.981, 6.07], [3.943, 3.288, 6.322], [4.214, 9.98, 10.47], [9.007, 8.393, 6.179], [3.33, 9.136, 11.55], [3.984, 0.674, 7.927], [2.973, 6.073, 6.491], [8.116, 2.613, 7.303], [3.692, 1.853, 5.568], [4.268, 9.557, 19.065], [1.761, 4.232, 9.605], [9.042, 3.619, 8.151], [3.614, 4.779, 5.668], [7.008, 1.477, 5.368], [2.041, 5.574, 11.776], [8.846, 6.849, 5.626], [4.698, 8.099, 17.052], [0.531, 7.524, 14.618], [8.65, 8.45, 7.777], [5.913, 5.393, 8.884], [3.592, 0.643, 9.5], [9.109, 10.243, 12.182], [6.691, 1.84, 13.869], [4.907, 2.7, 11.494], [6.921, 4.663, 9.977], [9.208, 5.278, 12.937], [5.936, 3.756, 10.862], [7.038, 2.917, 6.137], [7.796, 9.505, 10.065], [1.665, 5.462, 7.242], [0.32, 1.048, 14.072], [0.538, 6.011, 22.626], [9.938, 8.344, 16.926], [1.791, 2.853, 15.86], [8.178, 7.752, 20.617], [5.457, 0.757, 20.812], [1.678, 4.188, 14.108], [8.222, 2.5, 22.572], [1.591, 9.299, 18.579], [0.532, 2.511, 22.631], [6.157, 9.299, 15.97], [3.061, 8.062, 18.431], [10.006, 4.881, 17.087], [3.302, 4.173, 18.426], [0.53, 9.514, 22.632], [6.93, 4.251, 22.199], [8.532, 7.748, 18.465], [5.653, 8.12, 14.447], [9.049, 0.627, 16.871], [3.596, 3.771, 16.307], [5.516, 4.241, 17.75], [8.178, 4.249, 20.614], [8.222, 9.497, 22.578], [5.457, 4.256, 20.809], [1.68, 7.762, 22.203], [0.207, 0.759, 20.815], [0.363, 10.259, 17.407], [2.928, 7.768, 20.616], [4.06, 2.421, 18.955], [5.819, 1.774, 12.51], [8.178, 0.748, 20.619], [5.457, 7.76, 20.811], [1.561, 9.658, 15.555], [5.107, 0.696, 18.318], [0.205, 7.761, 20.816], [4.342, 2.507, 21.098], [6.928, 7.752, 22.202], [8.713, 8.779, 14.705], [8.251, 4.096, 17.106], [1.678, 0.761, 22.206], [8.227, 5.996, 22.572], [9.593, 2.506, 21.101], [5.834, 5.568, 15.609], [5.781, 2.505, 22.626], [2.973, 9.513, 22.577], [4.216, 5.813, 13.592], [1.368, 1.419, 17.111], [7.374, 3.879, 18.758], [8.986, 0.15, 14.05], [10.016, 3.596, 13.534], [2.886, 1.606, 14.696], [7.081, 6.079, 18.837], [5.768, 6.447, 17.405], [2.929, 4.26, 20.613], [2.978, 6.012, 22.567], [2.976, 2.515, 22.575], [9.595, 6.006, 21.1], [9.694, 6.107, 18.792], [10.36, 3.514, 15.551], [4.003, 6.083, 18.817], [9.591, 9.508, 21.104], [6.927, 0.752, 22.204], [9.257, 6.165, 15.812], [5.785, 6.005, 22.623], [4.345, 6.008, 21.095], [1.473, 4.213, 17.633], [0.207, 4.256, 20.815], [7.258, 7.781, 16.903], [9.362, 9.69, 18.991], [1.683, 4.259, 22.201], [4.341, 9.509, 21.102], [5.78, 9.505, 22.63], [2.928, 0.766, 20.62], [5.315, 3.977, 15.951], [8.223, 0.815, 18.502], [8.306, 2.245, 13.635], [6.945, 0.335, 14.496], [2.935, 4.76, 13.022], [6.715, 1.98, 18.503], [3.082, 7.972, 14.417], [9.109, 2.406, 19.029], [4.904, 0.264, 16.455], [6.889, 10.057, 18.151], [1.952, 0.304, 14.139], [6.005, 2.751, 14.999]]}, "structure_after_r2SCAN": {"cell_angstrom": [10.5, 10.5, 28.0], "elements": "O O Si O O Si O O O O Si Si O Si O O Si Si Si O Si O O O Si Si O O O O Si Si O O O O Si O O O O O Si O Si Si O Si O O O O Si O O O O O O O O Si O Si Si Si O O Si O O O O O Hf O O O O O O Hf Hf Hf Hf O Hf Hf O O O O O O O Hf O Hf O O O O O O Hf O Hf Hf O O Hf O Hf O O O O O Hf Hf Hf O O Hf O O O Hf O O O Hf Hf O O Hf O O O O Hf Hf O O Ge Ge O O Ge O O O O O Ge O", "tags": "100111001101111001110010100101000110100000010100001100010110011111110101211221212111122111112222212112211222112221221111111122221112212212112222111111111111", "positions_angstrom": [[10.29, 5.722, 10.508], [4.109, 6.675, 7.497], [1.584, 4.051, 8.02], [9.138, 7.785, 11.66], [7.624, 5.887, 10.823], [1.033, 4.754, 10.899], [2.352, 7.379, 5.743], [8.678, 5.124, 7.637], [4.263, 1.923, 10.222], [8.232, 3.698, 9.582], [1.629, 8.667, 6.464], [9.066, 6.192, 11.484], [2.272, 7.184, 16.641], [1.422, 9.252, 9.513], [4.466, 7.911, 11.995], [1.655, 8.47, 8.09], [7.398, 9.168, 8.553], [2.092, 7.942, 15.246], [9.147, 9.257, 10.981], [0.482, 3.499, 11.784], [3.836, 0.393, 6.322], [2.869, 3.189, 7.552], [3.817, 3.268, 12.361], [0.127, 3.354, 7.856], [4.632, 7.309, 13.487], [7.943, 5.652, 6.273], [7.91, 9.407, 5.453], [10.386, 9.388, 9.944], [6.96, 10.434, 7.633], [2.211, 8.41, 10.656], [5.672, 6.67, 7.916], [6.789, 10.482, 6.012], [5.194, 10.15, 5.772], [2.052, 0.276, 9.522], [2.879, 10.021, 12.641], [5.534, 3.272, 6.678], [9.843, 7.69, 15.269], [0.074, 8.82, 5.976], [6.182, 8.06, 8.612], [6.534, 6.389, 6.585], [7.602, 4.289, 5.4], [2.514, 9.981, 6.07], [3.943, 3.288, 6.322], [4.325, 9.903, 10.36], [9.007, 8.393, 6.179], [3.475, 9.044, 11.449], [3.984, 0.674, 7.927], [2.973, 6.073, 6.491], [8.116, 2.613, 7.303], [3.692, 1.853, 5.568], [4.571, 9.519, 18.841], [1.79, 4.232, 9.595], [9.042, 3.619, 8.151], [3.614, 4.779, 5.668], [7.008, 1.477, 5.368], [2.153, 5.595, 11.73], [8.846, 6.849, 5.626], [4.921, 8.04, 16.81], [0.73, 7.674, 14.408], [8.65, 8.45, 7.777], [5.913, 5.393, 8.884], [3.658, 0.612, 9.496], [9.217, 10.295, 12.209], [6.879, 1.818, 13.743], [5.001, 2.68, 11.448], [6.947, 4.698, 9.965], [9.234, 5.354, 12.884], [5.971, 3.823, 10.888], [7.038, 2.917, 6.137], [7.832, 9.543, 10.055], [1.665, 5.462, 7.242], [0.592, 0.938, 14.051], [0.83, 6.016, 22.407], [10.16, 8.327, 16.75], [1.991, 2.838, 15.717], [8.471, 7.757, 20.398], [5.75, 0.762, 20.593], [1.819, 4.246, 14.054], [8.515, 2.505, 22.352], [1.867, 9.268, 18.421], [0.825, 2.516, 22.412], [6.392, 9.223, 15.711], [3.334, 8.036, 18.22], [10.296, 4.912, 16.945], [3.574, 4.155, 18.235], [0.823, 9.518, 22.413], [7.223, 4.256, 21.98], [8.741, 7.78, 18.262], [5.859, 8.059, 14.201], [9.318, 0.57, 16.506], [3.807, 3.812, 16.112], [5.758, 4.235, 17.548], [8.471, 4.254, 20.394], [8.515, 9.502, 22.358], [5.75, 4.261, 20.59], [1.973, 7.767, 21.984], [0.5, 0.764, 20.596], [0.682, 10.222, 17.238], [3.22, 7.773, 20.397], [4.366, 2.408, 18.737], [5.978, 1.765, 12.411], [8.47, 0.753, 20.4], [5.75, 7.765, 20.592], [1.967, 9.608, 15.485], [5.398, 0.668, 18.096], [0.498, 7.766, 20.597], [4.635, 2.512, 20.879], [7.221, 7.757, 21.983], [8.831, 8.766, 14.603], [8.494, 4.21, 16.953], [1.971, 0.766, 21.987], [8.52, 6.001, 22.353], [9.886, 2.511, 20.881], [6.1, 5.565, 15.408], [6.074, 2.51, 22.407], [3.266, 9.518, 22.357], [4.475, 5.676, 13.395], [1.617, 1.409, 17.004], [7.611, 3.866, 18.559], [9.204, 0.193, 14.119], [10.084, 3.715, 13.506], [3.137, 1.608, 14.596], [7.309, 6.089, 18.679], [6.019, 6.419, 17.218], [3.221, 4.264, 20.394], [3.271, 6.016, 22.348], [3.268, 2.52, 22.356], [9.888, 6.01, 20.881], [9.94, 6.148, 18.604], [10.539, 3.446, 15.482], [4.268, 6.074, 18.617], [9.884, 9.513, 20.884], [7.22, 0.756, 21.984], [9.608, 6.133, 15.576], [6.077, 6.01, 22.404], [4.638, 6.013, 20.875], [1.727, 4.189, 17.478], [0.5, 4.261, 20.596], [7.493, 7.726, 16.689], [9.649, 9.751, 18.753], [1.976, 4.264, 21.982], [4.634, 9.514, 20.882], [6.073, 9.51, 22.41], [3.221, 0.77, 20.4], [5.518, 3.997, 15.742], [8.517, 0.81, 18.188], [8.487, 2.267, 13.572], [7.122, 0.319, 14.364], [3.074, 4.728, 12.921], [7.014, 1.959, 18.166], [3.296, 7.754, 14.259], [9.387, 2.388, 18.766], [5.152, 0.18, 16.265], [7.198, 10.011, 17.938], [2.236, 0.27, 14.062], [6.209, 2.711, 14.895]]}, "run_times": ["melt and quench of 2 cells with the learned potential PET-MAD, 64 runs (156 atoms): 2,518 to 5,607 s each on 4 vCPUs (AMD EPYC, Intel Xeon).", "r²SCAN relaxation, 128 runs (156 atoms): 89 to 1,239 s each on 16 vCPUs (AMD EPYC, Intel Xeon).", "HSE06 single point, 3 runs (156 atoms): 444 to 1,556 s each on 16 vCPUs (AMD EPYC, Intel Xeon)."]}